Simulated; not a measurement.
{"formula": "Hf2FeGa", "space_group": "P4/mmm", "property": "relaxed structure and formation energy", "method": {"name": "r²SCAN", "program": "dft", "known_error": "On magnetic metals in our tests, it missed measured formation enthalpies by 0.08 eV per atom and volumes by 2% on average. Its competing phases and elements may have used any of our builds. Put on one zero, their energies agreed within 0.13 meV per atom in nine of ten, but about one magnetic run in fifty ended in another state."}, "notes": ["A learned potential took the relaxation's first steps, and DFT finished it. No distortion of lower symmetry was looked for, except any that an order of spins or orbitals brings, so the crystal may be unstable against one.", "The values with spin–orbit coupling rest on a further run, with no atom moved and the spins started along c. All the others leave it out.", "The hull is built from a list of measured and predicted phases of these elements, in the same method. Most of those were relaxed by a learned potential and then loosely by DFT, which in a few left the potential's cell as it was.", "In our tests the cohesive energies of 22 transition metals missed by 0.4 eV per atom on average, and a compound carries its elements' errors in proportion.", "The states at the Fermi level are averaged over about 0.1 eV.", "The formation energy is relative to hcp Hf, ferromagnetic bcc Fe and α-Ga.", "Our list of phases has no other structure of this formula, so none was compared.", "r²SCAN puts the magnetic metals Cr, Fe and Co too low in energy beside many of their compounds, so one that has been made can seem unstable, most of all where that element is among its competing phases. In our tests, the formation energies of CoSb, Co₂P, Zr₂Co, HfCo₂, FeGe, FeSi and Cr₃Si lay about 0.1 to 0.2 eV per atom above measured ones, but those of Pt's alloys with Cr or Fe (CrPt₃, FePt, FePt₃ and Fe₃Pt) lay about as far below.", "r²SCAN can give a metal moments that are too large, or that the real one lacks, and can choose the wrong order."], "values": {"formation_energy_eV_per_atom": -0.327, "energy_above_hull_meV_per_atom": 101, "cohesive_energy_eV_per_atom": 5.38, "band_gap_eV": 0.0, "states_at_fermi_level_per_eV_per_atom": 0.43, "unenhanced_sommerfeld_coefficient_mJ_per_K2_per_mol_of_atoms": 1.01, "density_g_per_cm3": 11.72, "volume_Å3_per_atom": 17.1, "magnetic_order": "antiferromagnetic", "kind_of_order_is_decided_in_this_method": true, "net_moment_μB_per_formula_unit": 0.0, "formation_energy_with_spin_orbit_eV_per_atom": -0.331, "band_gap_with_spin_orbit_eV": 0.0, "states_at_fermi_level_with_spin_orbit_per_eV_per_atom": 0.43, "dimensions_of_bonding": 3, "is_polar": false, "nearest_neighbours_Å": {"Hf–Fe": 2.75, "Hf–Ga": 2.87}, "neighbours": {"Hf": "4 Fe at 2.75 Å, 4 Ga at 2.87 Å and 6 Hf (1 at 3.01, 4 at 3.26 and 1 at 3.43 Å)", "Fe": "8 Hf at 2.75 Å and 2 Ga at 3.22 Å", "Ga": "8 Hf at 2.87 Å, 2 Fe at 3.22 Å and 4 Ga at 3.26 Å"}, "shortest_distances_of_other_pairs_Å": {"Fe–Fe": 3.26}, "lowest_mixture_of_other_formulas": [{"formula": "Hf5Ga3", "space_group": "P6_3/mcm", "share_of_atoms": 0.5, "formation_energy_eV_per_atom": -0.513, "structure_is_from": "the Materials Project"}, {"formula": "HfFe2", "space_group": "Fd-3m", "share_of_atoms": 0.375, "formation_energy_eV_per_atom": -0.256, "structure_is_from": "the Materials Project"}, {"formula": "HfGa", "space_group": "I4_1/amd", "share_of_atoms": 0.125, "formation_energy_eV_per_atom": -0.604, "structure_is_by_analogy": true}], "energy_above_that_mixture_meV_per_atom": 101}, "structure": {"cell": {"a": 3.258, "c": 6.442}, "sites": [["Hf", "2g", 0, 0, 0.2339], ["Fe", "1c", 0.5, 0.5, 0], ["Ga", "1d", 0.5, 0.5, 0.5]], "relaxed_in": "r²SCAN", "before_relaxation": {"source": "a calculated one from the Alexandria database", "space_group": "P4/mmm", "cell": {"a": 3.241, "c": 6.539}, "sites": [["Hf", "2g", 0, 0, 0.2313], ["Fe", "1c", 0.5, 0.5, 0], ["Ga", "1d", 0.5, 0.5, 0.5]]}}, "notes_on_the_results": {"notes": ["The HfGa in the mixture lies 29 meV per atom below a measured form, which is in space group Pbcm (COD 1522450)."]}, "run_times": {"relaxation_and_ground_state": ["The learned potential PET-OMat, first guess at the structure, which DFT may not use (4 atoms): 7 s on 4 vCPUs (AMD EPYC).", "r²SCAN single point, 13 runs: from 5 s (4 atoms, 128 k-points, spin-polarised) to 25 s (16 atoms, 128 k-points, spin-polarised, light settings) on 4 vCPUs (AMD EPYC), summing to 2.7 min.", "r²SCAN single point (8 atoms, 1,536 k-points, spin-polarised): 14 s on 16 vCPUs (Intel Xeon).", "r²SCAN relaxation (4 atoms, 512 k-points, spin-polarised, 5 steps): 14 s on 4 vCPUs (AMD EPYC).", "r²SCAN relaxation, 2 runs (spin-polarised, 5 steps): 10 s (8 atoms, 256 k-points) and 11 s (4 atoms, 3,072 k-points) on 16 vCPUs.", "r²SCAN single point, 3 runs (4 atoms, spin-polarised, light settings): from 14 s (432 k-points) to 16 s (486 k-points) on 4 vCPUs (AMD EPYC), summing to 45 s.", "r²SCAN single point with band energies (8 atoms, 1,536 k-points, bands at 175 k-points, spin-polarised): 14 s on 16 vCPUs (AMD EPYC).", "r²SCAN single point with density of states (8 atoms, 243 k-points, 1,944-point k-mesh for the density of states, spin-polarised): 14 s on 16 vCPUs (Intel Xeon).", "r²SCAN+SOC single point with density of states (8 atoms, 243 k-points, 1,944-point k-mesh for the density of states): 28 s on 16 vCPUs (AMD EPYC).", "Together these used 40 vCPU-minutes."]}}